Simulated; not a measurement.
{"formula": "GaPSe4", "space_group": "C2/c", "property": "refractive index and optical absorption", "method": {"name": "r²SCAN+rVV10 by independent particles, moved to HSE06's gap, without excitons, local fields, phonons or spin–orbit coupling", "program": "dft", "known_error": "In our tests on 54 crystals with direct gaps over 1.2 eV, it missed the refractive index measured below the gap by 3% on average, while Abbe numbers were about a quarter too high, and absorption near the edge was often only half the measured."}, "notes": ["Local fields would lower the index and the absorption most for light polarised perpendicular to its chains.", "The onsets share the error of HSE06's gap. In our tests on 150 semiconductors to which it gave 1 to 4 eV, HSE06 missed the measured gap by 0.3 eV on average, and was up to about 1 eV too narrow in ionic ones.", "Coordinates of k are in the reciprocal axes of the conventional cell.", "The remaining notes are on the crystal's structure and ground state.", "The gap in r²SCAN+rVV10 is typically 20 to 30% too narrow, by our tests."], "values": {"refractive_index_at_long_wavelengths": 2.43, "electronic_permittivity": 5.9, "refractive_index_at_589_nm": 2.61, "refractive_index_at_589_nm_by_polarisation": {"perpendicular to the ab plane": 2.49, "along a": 2.51, "along b": 2.82}, "birefringence_at_long_wavelengths": 0.306, "birefringence_at_589_nm": 0.333, "abbe_number": null, "onset_of_direct_absorption_at_1_per_μm_eV": 2.56, "onset_above_band_gap_eV": 0.49, "onset_of_direct_absorption_at_10_per_μm_eV": 3.26, "direct_absorption_at_589_nm_per_μm": 0, "efficiency_of_an_ideal_solar_cell_0.5_μm_thick_by_direct_absorption_percent": 10.7}, "structure": {"cell": {"a": 11.02, "b": 6.049, "c": 11.066, "beta": 114.91}, "sites": [["Ga", "4e", 0, 0.0684, 0.25], ["P", "4e", 0, 0.5678, 0.25], ["Se", "8f", 0.0463, 0.2049, 0.9222], ["Se", "8f", 0.1731, 0.3423, 0.2954]], "relaxed_in": "r²SCAN+rVV10", "starting_structure": "a calculated one from the Open Quantum Materials Database"}, "ground_state": {"method": "r²SCAN+rVV10", "program": "dft", "energy_above_hull_meV_per_atom": 36, "magnetic_order": "none"}, "notes_on_the_results": {"notes": ["Every transition is moved up by 0.68 eV, which makes the least direct gap 2.16 eV, as in HSE06. The band gap in HSE06 is 2.07 eV, and without phonons nothing is absorbed between the two.", "The transition across r²SCAN+rVV10's least direct gap, at the zone-boundary point k = (1, 0, 0), is weak: its Kane energy 2|p|²/m is 0.03 eV, as a mean over polarisations. The first transition at that point whose mean Kane energy is 1 eV or more lies 1.98 eV higher.", "Direct absorption that is under 1 per μm, but can still matter in a thick piece, begins at the least direct gap of 2.16 eV.", "Some polarisation reaches 1 per μm at 2.43 eV, and at 2.75 eV all of them do, a spread of 0.33 eV. The first polarisation lies nearly perpendicular to the bc plane and the last along b, 90° apart.", "Up to 9 eV, the mean ε₂, smoothed by 0.1 eV, has peaks of 8.0 at 5.0 eV, 7.5 at 6.3 eV and 8.2 at 7.3 eV.", "The mean index rises by 0.1980 from 656 to 486 nm, for an Abbe number of 8.2, which doesn't count, since the crystal absorbs at or near those wavelengths.", "Sunlight (AM1.5G) offers 13.1 mA/cm² above the band gap of 2.07 eV, of which a film 500 nm thick on a mirror, with no reflection at its front, absorbs 6.6 by direct transitions. With only the radiative loss of a perfect absorber with that gap, a film's efficiency would be 10.7%.", "The remaining notes are on the crystal's structure and ground state.", "The crystal's relaxation began in space group P-1 with 12 atoms in the primitive cell, and ended within 0.03 Å of the higher symmetry of space group C2/c.", "The crystal lies 36 meV per atom above another structure of this formula, one built by analogy with a form of GaPS₄, in space group P2_1/c."]}, "run_times": {"this_property": ["HSE06 single point with band energies (12 atoms, 60 k-points, bands at 7 k-points): 42 s on 32 vCPUs (Intel Xeon).", "r²SCAN+rVV10 single point with independent-particle optics (12 atoms, 60 k-points, 142 bands, k·p interpolation between the k-points): 32 s on 16 vCPUs (Intel Xeon).", "r²SCAN+rVV10 single point with independent-particle optics (12 atoms, 60 k-points, 1 k-point for the optics, 19 empty bands): 24 s on 16 vCPUs (Intel Xeon).", "Together these used 37 vCPU-minutes."]}}